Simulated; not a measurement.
{"formula": "Ca3Fe2Hf2SiO12", "space_group": "I4_1/acd", "property": "Bader charges", "method": {"name": "r²SCAN+U (U = 2.5 eV on Fe), with Bader's analysis of the density", "program": "our DFT code", "known_error": "In our tests on over 100 crystals, our DFT code's and VASP's mean charges of an element differed by 0.01 e in the median, and by about 0.3 e at most, in perchlorates, where our DFT code's match a calculation with all the electrons."}, "notes": ["Sites are numbered by element in the order of the structure's list, and are given only where an element's atoms differ by 0.05 e or more.", "A Bader charge is not an oxidation state: in a salt it's usually smaller, and in an alloy it also counts how the atoms share the space.", "Our own script averages the atoms' charges, and gives any maximum of the density on a bond between two like atoms of a non-metal or metalloid to those atoms.", "The values leave out spin–orbit coupling.", "The remaining notes are on the crystal's structure and ground state.", "In our tests on oxides, the gap in r²SCAN with a U missed measured ones by 0.5 eV on average, and was about as often too wide as too narrow.", "r²SCAN+U can choose the wrong magnetic order, or give one to a crystal that really has none."], "structure": {"origin_choice": 2, "cell": {"a": 12.67, "c": 12.439}, "sites": [["Ca", "8b", 0, 0.25, 0.125], ["Ca", "16e", 0.1244, 0, 0.25], ["Fe", "16e", 0.3742, 0, 0.25], ["Hf", "16c", 0, 0, 0], ["Si", "8a", 0, 0.25, 0.375], ["O", "32g", 0.0279, 0.0584, 0.6523], ["O", "32g", 0.0423, 0.1563, 0.9553], ["O", "32g", 0.1514, 0.0256, 0.4479]], "relaxed_in": "r²SCAN+U (U = 2.5 eV on Fe)", "starting_structure": "a calculated one from the Materials Project"}, "values": {"mean_charges_e": {"Ca": 1.62, "Fe": 1.82, "Hf": 2.72, "Si": 3.31, "O": -1.44}, "charges_of_unlike_sites_e": {"O1": -1.37, "O2": -1.59, "O3": -1.36}, "mean_basin_volumes_Å3": {"Ca": 11.6, "Fe": 9.6, "Hf": 9.8, "Si": 2.9, "O": 14.4}}, "ground_state": {"method": "r²SCAN+U", "program": "our DFT code", "energy_above_hull_meV_per_atom": 0, "magnetic_order": "antiferromagnetic"}, "run_times": {"this_property": ["Our DFT code, r²SCAN+U single point with Bader charges (80 atoms, 45 k-points, spin-polarised): 9.7 min on 16 vCPUs (Intel Xeon)."]}}